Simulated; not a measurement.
{"formula": "W0.738Mo0.262S2", "space_group": "P6_3/mmc", "property": "random alloy", "of": {"alloy": "W1-xMoxS2", "x": 0.262}, "method": {"name": "r²SCAN+rVV10 on a special quasirandom cell of 126 atoms, at 0 K and without the entropy of mixing; the gap is HSE06's without spin–orbit coupling, self-consistent on one k-point, plus what a dense mesh adds in the end members, and with degenerate band edges averaged", "program": "The DFT code, and icet 4.0 for the arrangement", "known_error": "In our tests on 150 semiconductors to which it gave 1 to 4 eV, HSE06 missed the measured gap by 0.3 eV on average, and was up to about 1 eV too narrow in ionic ones; in 15 alloys, mostly of tetrahedral semiconductors, its bowing was 0.2 eV off on average."}, "notes": ["The distances are means over each shared site's 6 nearest atoms.", "The formation energy is relative to bcc W, bcc Mo and orthorhombic S₈.", "Our list of phases has no other structure of this formula, so none was compared.", "Coordinates of k are in the reciprocal axes of the conventional cell."], "values": {"band_gap_eV": 1.54, "band_gap_with_spin_orbit_eV": 1.51, "gap_type": "indirect", "valence_top_at": "Γ", "conduction_bottom_at": "near k = (0.17, 0.17, 0)", "least_direct_gap_at_the_points_calculated_eV": 2.27, "gaps_to_the_conduction_edge_at_other_points_eV": {"K": 1.61}, "bowing_at_this_x_eV": 0.04, "end_members_gaps_in_this_structure_eV": {"WS2": 1.57, "MoS2": 1.47}, "mixing_energy_meV_per_atom": -1.2, "interaction_parameter_eV_per_shared_site": -0.019, "formation_energy_eV_per_atom": -0.937, "density_g_per_cm3": 6.88, "volume_Å3_per_atom": 18.1, "volume_above_vegards_law_percent": 0.0, "mean_nearest_neighbour_distances_Å": {"W–S": 2.4, "Mo–S": 2.41}}, "structure": {"cell": {"a": 3.171, "c": 12.472}, "sites": [[{"W": 0.738, "Mo": 0.262}, "2c", "1/3", "2/3", 0.25], ["S", "4f", "1/3", "2/3", 0.6249]], "relaxed_in": "r²SCAN+rVV10", "starting_structure": "one between the relaxed WS2 and MoS2, both begun in the structure of WS2, which is a measured one from the Crystallography Open Database"}, "ground_state": {"method": "r²SCAN+rVV10", "program": "dft", "energy_above_hull_meV_per_atom": 0}, "notes_on_the_results": {"notes": ["The gap with spin–orbit coupling is HSE06's, less the 0.03 eV that the coupling takes from r²SCAN+rVV10's gap in this cell.", "The structure is the supercell's average, in WS2's symmetry, and the atoms lie up to 0.01 Å from its sites. A learned potential took the relaxation's first steps, and DFT finished it."]}, "run_times": {"this_property": ["r²SCAN+rVV10 single point, 5 runs (6 atoms): from 3 s (72 k-points) to 18 s (98 k-points, spin-polarised) on 4 vCPUs, summing to 55 s.", "r²SCAN+rVV10 relaxation, 4 runs (6 atoms): from 9 s (432 k-points, 4 steps) to 48 s (98 k-points, 11 steps) on 4 vCPUs (AMD EPYC), summing to 2.1 min.", "r²SCAN+rVV10 relaxation (126 atoms, 2×2×2 k-mesh, 6 steps): 18 min on 16 vCPUs (AMD EPYC).", "r²SCAN+rVV10 single point with band energies, 8 runs (6 atoms): from 6 s (98 k-points, bands at 8 k-points) to 11 s (98 k-points, bands at 21 k-points) on 4 vCPUs, summing to 63 s.", "r²SCAN+rVV10 single point with band energies (126 atoms, 1 k-point, bands at 5 k-points): 6.2 min on 16 vCPUs (Intel Xeon).", "r²SCAN+rVV10+SOC single point with band energies, 3 runs (6 atoms): from 15 s (72 k-points, bands at 10 k-points) to 31 s (21 k-points, bands at 3 k-points) on 4 vCPUs, summing to 76 s.", "r²SCAN+rVV10+SOC single point with band energies (126 atoms, 1 k-point, bands at 2 k-points): 18 min on 32 vCPUs (AMD EPYC).", "The learned potential PET-MAD, first guess at the structure, which DFT may not use (6 atoms): 11 s on 4 vCPUs (Intel Xeon).", "The learned potential PET-MAD, relaxations of the shaken end members, with the choice of their supercell (126 atoms): 30 s on 4 vCPUs (Intel Xeon).", "HSE06 single point with band energies, 4 runs (6 atoms, bands at 3 k-points): from 18 s to 28 s (both of those: 243 k-points) on 16 vCPUs (AMD EPYC), summing to 93 s.", "icet and the learned potential PET-MAD, search for a special quasirandom structure, and its relaxation to start DFT from (126 atoms): 39 s on 4 vCPUs (Intel Xeon).", "HSE06 single point with unfolded bands (126 atoms, 1 k-point, bands at 3 k-points): 14 min on 32 vCPUs (AMD EPYC).", "Together these used 24 vCPU-hours.", "Of these, the runs added for a random alloy's supercell used 24 vCPU-hours.", "Its runs, timed or not, include those on its pure end members."]}}